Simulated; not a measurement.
{"formula": "Ca2HfWO6", "space_group": "P2_1/c", "property": "phonon spectrum", "method": {"name": "harmonic phonons by finite displacements in r²SCAN+U", "program": "The DFT code for the forces and phonopy 4.13 for the interpolation, with our own scripts for the force constants and sums", "known_error": "In our tests of r²SCAN on magnetic insulators, mostly with a U, the highest optical frequency at Γ, without any longitudinal shift, was typically 1% from the measured one and at worst 35% (17 crystals), and the entropy, which lacks the spins' part, up to 22% too low (4)."}, "notes": ["The force constants are from frozen waves at 8 distinct wavevectors, on a superlattice that is at least 11 Å across.", "Its magnetic state has less symmetry than its space group, as has any distortion that comes with it, which can split modes, and where it makes two kinds of one named point, the softer is listed.", "The LO–TO splitting is from Born charges and ε∞ found by perturbation theory with PBEsol+U, on the crystal as relaxed in PBEsol+U, with a U of 6.2 eV on W, so the longitudinal modes and the highest frequency are less sure than the rest.", "The sums over the modes are given whether or not the crystal survives to each temperature, and leave out anharmonicity, thermal expansion and the spins' part.", "An instability between the calculated wavevectors could be missed, as could a weak one to a uniform strain.", "The Debye temperature is that of a Debye spectrum with the same mean frequency, and can lie far from the usual one, which rests on the sound waves.", "The dispersion's lines are in the reciprocal axes of the conventional cell, and run from Γ up to the wave that doubles the primitive cell. A point with * is interpolated, which is least sure for the lowest branches, and can make a real mode imaginary. At ζ = 0 the longitudinal modes have their shift for that direction.", "Wavevectors q are in the reciprocal axes of the conventional cell.", "The values leave out spin–orbit coupling.", "The remaining notes are on the crystal's structure and ground state.", "The gap in r²SCAN+U may be too narrow, but a U on Mo or W can also open a gap in a crystal that is really a metal.", "The magnetic orders were compared without spin–orbit coupling, which is strong on W, and can change which is lowest.", "r²SCAN+U can choose the wrong magnetic order, or give one to a crystal that really has none."], "caution": "The crystal's structure or ground state is in some doubt; see the notes after the results.", "structure": {"cell": {"a": 5.537, "b": 5.702, "c": 9.626, "beta": 125.27}, "sites": [["Ca", "4e", 0.2655, 0.052, 0.7494], ["Hf", "2a", 0, 0, 0], ["W", "2d", 0.5, 0, 0.5], ["O", "4e", 0.1525, 0.034, 0.2538], ["O", "4e", 0.2538, 0.7062, 0.056], ["O", "4e", 0.3555, 0.2084, 0.0524]], "relaxed_in": "r²SCAN+U (U = 3 eV on W)", "starting_structure": "a guess, made by putting other elements into a known structure and scaling its cell"}, "values": {"has_imaginary_modes": false, "highest_frequency_cm-1": 797, "optical_frequencies_at_gamma_cm-1": [83, 97, 116, 125, 132, 149, 151, 157, 161, 171, 174, 176, 182, 187, 202, 204, 208, 215, 218, 229, 238, 238, 254, 254, 256, 264, 281, 284, 293, 293, 302, 333, 334, 340, 344, 350, 350, 373, 392, 397, 398, 402, 421, 442, 452, 514, 517, 531, 538, 541, 550, 602, 625, 643, 756, 769, 797], "frequencies_at_zone_boundary_cm-1": {"q = (0, 0, 1/2)": [54, 54, 71, 71, 116, 116, 128, 128, 148, 148, 165, 165, 169, 169, 180, 180, 186, 186, 204, 204, 215, 215, 235, 235, 254, 254, 267, 267, 279, 279, 283, 283, 299, 299, 335, 335, 348, 348, 360, 360, 377, 377, 418, 418, 428, 428, 446, 446, 518, 518, 543, 543, 578, 578, 633, 633, 741, 741, 782, 782], "q = (1/2, 1/2, 1/2)": [77, 77, 88, 88, 116, 116, 120, 120, 132, 132, 139, 139, 153, 153, 177, 177, 184, 184, 190, 190, 218, 218, 226, 226, 248, 248, 250, 250, 287, 287, 305, 305, 312, 312, 348, 348, 352, 352, 366, 366, 367, 367, 388, 388, 449, 449, 458, 458, 517, 517, 533, 533, 543, 543, 611, 611, 747, 747, 780, 780], "q = (1/2, 0, 1/2)": [79, 79, 94, 94, 114, 114, 125, 125, 133, 133, 138, 138, 161, 161, 185, 185, 202, 202, 205, 205, 210, 210, 237, 237, 241, 241, 248, 248, 270, 270, 283, 283, 319, 319, 333, 333, 338, 338, 358, 358, 384, 384, 402, 402, 446, 446, 466, 466, 533, 533, 567, 567, 580, 580, 602, 602, 741, 741, 777, 777], "q = (0, 1/2, 0)": [82, 82, 92, 92, 108, 108, 127, 127, 133, 134, 157, 157, 167, 167, 175, 175, 183, 183, 203, 204, 217, 218, 233, 233, 246, 246, 260, 260, 277, 277, 293, 293, 308, 308, 330, 330, 339, 340, 369, 370, 388, 388, 394, 395, 428, 428, 462, 462, 533, 533, 569, 570, 582, 583, 606, 606, 747, 750, 777, 778], "q = (0, 1/2, 1/2)": [88, 88, 103, 103, 110, 110, 121, 121, 126, 126, 143, 143, 180, 180, 189, 189, 195, 195, 211, 211, 214, 214, 223, 223, 244, 244, 256, 256, 269, 269, 296, 296, 309, 309, 325, 325, 345, 345, 364, 364, 378, 378, 407, 407, 445, 445, 451, 451, 562, 562, 568, 568, 582, 582, 604, 604, 757, 757, 768, 768], "q = (1/2, 0, 0)": [94, 95, 99, 103, 109, 109, 114, 119, 128, 128, 135, 141, 164, 173, 190, 190, 192, 198, 204, 211, 213, 223, 225, 231, 232, 248, 250, 250, 266, 274, 283, 296, 310, 314, 330, 338, 340, 343, 367, 370, 372, 392, 401, 401, 435, 451, 464, 466, 557, 564, 568, 570, 580, 580, 596, 603, 752, 756, 763, 765], "q = (1/2, 1/2, 0)": [95, 96, 102, 103, 109, 109, 125, 126, 128, 129, 133, 133, 162, 162, 164, 165, 172, 173, 198, 198, 211, 211, 218, 218, 250, 250, 266, 266, 289, 290, 298, 298, 323, 323, 330, 330, 359, 359, 370, 370, 378, 379, 384, 384, 436, 437, 471, 471, 517, 517, 538, 538, 585, 585, 593, 593, 758, 758, 768, 768]}, "dispersion_cm-1": {"(ζ, 0, 0)": {"ζ = 0": [0, 0, 0, 83, 97, 116, 125, 133, 149, 151, 161, 167, 171, 174, 176, 182, 187, 204, 205, 215, 219, 223, 229, 238, 238, 254, 254, 263, 281, 283, 286, 293, 293, 302, 333, 334, 340, 350, 351, 359, 392, 397, 397, 402, 421, 442, 447, 452, 514, 517, 531, 540, 541, 602, 625, 643, 711, 756, 769, 797], "ζ = 1/4*": [59, 64, 92, 96, 104, 110, 122, 125, 135, 135, 147, 160, 166, 175, 175, 182, 184, 201, 203, 207, 210, 218, 239, 242, 249, 256, 258, 263, 265, 275, 276, 293, 300, 314, 329, 339, 343, 348, 358, 360, 368, 382, 403, 416, 434, 443, 457, 459, 531, 536, 550, 551, 558, 591, 615, 628, 726, 756, 764, 789], "ζ = 1/2": [94, 95, 99, 103, 109, 109, 114, 119, 128, 128, 135, 141, 164, 173, 190, 190, 192, 198, 204, 211, 213, 223, 225, 231, 232, 248, 250, 250, 266, 274, 283, 296, 310, 314, 330, 338, 340, 343, 367, 370, 372, 392, 401, 401, 435, 451, 464, 466, 557, 564, 568, 570, 580, 580, 596, 603, 752, 756, 763, 765]}, "(0, ζ, 0)": {"ζ = 0": [0, 0, 0, 84, 97, 117, 126, 132, 149, 151, 157, 161, 171, 174, 180, 182, 187, 202, 206, 209, 215, 220, 229, 238, 238, 254, 256, 264, 265, 281, 284, 293, 300, 331, 334, 340, 344, 350, 351, 373, 378, 392, 398, 402, 411, 421, 442, 453, 514, 521, 537, 538, 550, 602, 625, 643, 721, 756, 769, 797], "ζ = 1/4*": [47, 54, 88, 98, 103, 110, 116, 134, 140, 143, 150, 160, 161, 165, 173, 184, 192, 192, 200, 209, 216, 221, 229, 233, 249, 252, 261, 265, 267, 287, 287, 289, 305, 319, 328, 334, 338, 345, 358, 380, 381, 389, 391, 412, 417, 419, 453, 459, 527, 535, 539, 545, 564, 598, 614, 632, 730, 759, 765, 793], "ζ = 1/2": [82, 82, 92, 92, 108, 108, 127, 127, 133, 134, 157, 157, 167, 167, 175, 175, 183, 183, 203, 204, 217, 218, 233, 233, 246, 246, 260, 260, 277, 277, 293, 293, 308, 308, 330, 330, 339, 340, 369, 370, 388, 388, 394, 395, 428, 428, 462, 462, 533, 533, 569, 570, 582, 583, 606, 606, 747, 750, 777, 778]}, "(0, 0, ζ)": {"ζ = 0": [0, 0, 0, 83, 99, 116, 125, 134, 149, 151, 161, 164, 171, 174, 176, 182, 190, 204, 208, 215, 219, 227, 229, 238, 238, 254, 254, 259, 275, 281, 293, 293, 300, 302, 333, 340, 341, 350, 351, 373, 392, 397, 398, 402, 421, 422, 442, 452, 514, 517, 531, 541, 549, 602, 625, 643, 713, 756, 769, 797], "ζ = 1/4*": [30, 35, 71, 77, 91, 117, 130, 134, 140, 155, 163, 166, 166, 175, 182, 186, 187, 187, 200, 205, 221, 224, 229, 248, 248, 256, 257, 259, 272, 280, 289, 292, 297, 301, 337, 337, 343, 348, 349, 368, 384, 386, 406, 414, 423, 432, 437, 452, 515, 520, 538, 547, 549, 597, 627, 640, 723, 753, 772, 793], "ζ = 1/2": [54, 54, 71, 71, 116, 116, 128, 128, 148, 148, 165, 165, 169, 169, 180, 180, 186, 186, 204, 204, 215, 215, 235, 235, 254, 254, 267, 267, 279, 279, 283, 283, 299, 299, 335, 335, 348, 348, 360, 360, 377, 377, 418, 418, 428, 428, 446, 446, 518, 518, 543, 543, 578, 578, 633, 633, 741, 741, 782, 782]}}, "density_of_states": {"bin_width_cm-1": 40, "percent_of_modes": [0, 2, 9, 10, 10, 9, 9, 8, 8, 8, 3, 5, 0, 6, 4, 3, 0, 0, 3, 3]}, "mean_frequency_cm-1": 325, "mean_frequency_by_element_cm-1": {"Ca": 207, "Hf": 166, "W": 180, "O": 416}, "debye_temperature_of_the_mean_frequency_K": 624, "widest_gap_cm-1": 59, "branch_groups": [{"branches": 48, "range_cm-1": [0, 472], "kinetic_energy_percent": {"O": 51, "Ca": 25, "Hf": 12, "W": 12}}, {"branches": 8, "range_cm-1": [514, 643], "kinetic_energy_percent": {"O": 98}}, {"branches": 4, "range_cm-1": [702, 797], "kinetic_energy_percent": {"O": 97}}], "zero_point_energy_meV_per_atom": 60.5, "vibrational_free_energy_meV_per_atom": {"50 K": 60, "100 K": 59, "200 K": 49, "298 K": 31, "600 K": -60, "1000 K": -238}, "vibrational_entropy_J_per_K_mol_atoms": {"50 K": 1.2, "100 K": 5.0, "200 K": 13.7, "298 K": 21.0, "600 K": 36.3, "1000 K": 48.5}, "isochoric_heat_capacity_J_per_K_mol_atoms": {"50 K": 3.0, "100 K": 8.7, "200 K": 16.3, "298 K": 19.9, "600 K": 23.4, "1000 K": 24.4}, "isochoric_specific_heat_at_298_K_J_per_g_K": 0.369, "mean_on_site_force_constant_N_per_m": {"Ca": 116, "Hf": 387, "W": 473, "O": 193}, "rms_displacement_along_one_axis_at_298_K_Å": {"Ca": 0.084, "Hf": 0.056, "W": 0.052, "O": 0.083}, "rms_displacement_along_one_axis_at_0_K_Å": {"Ca": 0.049, "Hf": 0.027, "W": 0.026, "O": 0.057}, "rms_displacement_by_axis_at_298_K_Å": {"Ca": {"a": 0.083, "b": 0.079, "c": 0.089}, "Hf": {"a": 0.058, "b": 0.054, "c": 0.058}, "W": {"a": 0.053, "b": 0.05, "c": 0.053}, "O": {"a": 0.082, "b": 0.081, "c": 0.084}}}, "ground_state": {"method": "r²SCAN+U", "program": "dft", "energy_above_hull_meV_per_atom": 60, "magnetic_order": "antiferromagnetic"}, "notes_on_the_results": {"notes": ["The optical frequencies at Γ are without the shift of the longitudinal modes, which takes none above the highest.", "The zone's boundary is listed only where a wave doubles the cell. The softest mode there has 37% of its kinetic energy on Hf, 33% on W, 17% on O and 13% on Ca.", "The forces are those of its calculated antiferromagnetic order at 0 K.", "The remaining notes are on the crystal's structure and ground state.", "The lowest calculated mixture of competing phases rests on the fitted energy of W, with which that metal's compounds are usually off by 0.1 eV for each of its atoms, and seldom by over 0.3. Alloys and other metal-rich compounds of W are left out in r²SCAN+U, and one of them might lower the mixture."]}, "run_times": {"this_property": ["r²SCAN+U single point, 273 runs (spin-polarised): from 77 s (40 atoms, 64 k-points) to 12 min (80 atoms, 32 k-points) on 16 vCPUs, summing to 19 h.", "PBEsol+U single point, 2 runs (40 atoms, 16 k-points, spin-polarised): 55 to 81 s each on 4 vCPUs (Intel Xeon).", "PBEsol+U single point (40 atoms, 90 k-points, spin-polarised): 43 s on 16 vCPUs (AMD EPYC).", "PBEsol+U search for the lowest filling of the orbitals (40 atoms, 6 k-points, spin-polarised, light settings): 4.1 min on 4 vCPUs (AMD EPYC).", "PBEsol+U relaxation (40 atoms, 16 k-points, spin-polarised, 7 steps): 79 s on 16 vCPUs (Intel Xeon).", "PBEsol+U single point with band energies, 3 runs (40 atoms, 90 k-points, spin-polarised): from 69 s (bands at 20 k-points) to 91 s (bands at 28 k-points) on 16 vCPUs (AMD EPYC), summing to 4.1 min.", "PBEsol+U DFPT permittivity and Born charges with their ground state (40 atoms, 36 k-points, further k-points of its own for the field's response, spin-polarised): 5.4 min on 16 vCPUs (AMD EPYC).", "phonopy, phonon spectrum and thermal properties from given force constants (20 atoms): 14 s on 4 vCPUs (Intel Xeon).", "phonopy, phonon density of states from given force constants (20 atoms): 5 s on 4 vCPUs (Intel Xeon).", "phonopy, phonon dispersion from given force constants (20 atoms): 2 s on 4 vCPUs (Intel Xeon).", "Together these used 306 vCPU-hours."]}}